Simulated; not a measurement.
{"formula": "CoPt", "space_group": "P4/nmm", "property": "plasma frequency and Fermi velocity", "method": {"name": "r²SCAN", "program": "The DFT code and BoltzTraP2 26.3.1", "known_error": "In our tests on 28 metals, its plasma frequencies missed the measured ones by 13% in the median and were mostly too high, most of all in the magnets Fe and FeSn, at 1.7 and 2.6 times the measured."}, "notes": ["BoltzTraP2 interpolated the bands from 355 irreducible k-points. The sums over the Fermi surface are at 300 K, without spin–orbit coupling. The plasma frequency is Drude's, unscreened. All electrons are taken to have one mean free path λ, which isn't calculated. Correlations that make electrons heavier are left out.", "These are the figures of the magnetic order that is given, and can change much with that order.", "The remaining notes are on the crystal's structure and ground state.", "r²SCAN puts the magnetic metals Cr, Fe and Co too low in energy beside many of their compounds, so one that has been made can seem unstable, most of all where that element is among its competing phases.", "r²SCAN can give a metal moments that are too large, or that the real one lacks, and can choose the wrong order."], "caution": "The crystal's structure or ground state is in some doubt; see the notes after the results.", "structure": {"origin_choice": 2, "cell": {"a": 2.723, "c": 7.121}, "sites": [["Co", "2c", 0.25, 0.25, 0.1014], ["Pt", "2c", 0.25, 0.25, 0.6474]], "relaxed_in": "r²SCAN", "starting_structure": "a calculated one from the Alexandria database"}, "values": {"plasma_frequency_eV": 6.96, "rms_fermi_velocity_1e5_m_per_s": 5.45, "resistivity_times_mean_free_path_1e-16_ohm_m2": 6.72, "lowest_plasma_frequency_eV": 5.36, "highest_plasma_frequency_eV": 7.63, "resistivity_times_mean_free_path_along_best_axis_1e-16_ohm_m2": 5.33, "resistivity_times_mean_free_path_along_worst_axis_1e-16_ohm_m2": 14.0, "spin_polarisation_of_current_percent": 28}, "ground_state": {"method": "r²SCAN", "program": "dft", "energy_above_hull_meV_per_atom": 68, "magnetic_order": "ferromagnetic"}, "notes_on_the_results": {"notes": ["The plasma frequency is 7.63 eV in the ab plane and 5.36 along c, with a root mean square of 6.96.", "The resistivity times λ is 5.33 × 10⁻¹⁶ Ω m² in the ab plane and 14.0 along c, with a harmonic mean of 6.72.", "The mean plasma frequency is 5.56 eV for the majority spin and 4.17 eV for the minority spin, which add in squares. In these sums the two spins have 0.15 and 0.67 states per eV and atom, with root-mean-square velocities of 10.1 and 3.63 × 10⁵ m/s. With one relaxation time, the current's spin polarisation is 28%, in favour of the majority spin.", "The remaining notes are on the crystal's structure and ground state.", "Another structure of this formula, a measured one (COD 1525472) in space group P4/mmm, lies 65 meV per atom below the crystal."]}, "run_times": {"this_property": ["r²SCAN single point with band energies (4 atoms, 3,888 k-points, bands at 140 k-points, spin-polarised): 36 s on 4 vCPUs (AMD EPYC).", "r²SCAN single point with band energies, 2 runs (4 atoms, 3,888 k-points, spin-polarised): 13 s (bands at 320 k-points) and 15 s (bands at 355 k-points) on 16 vCPUs (AMD EPYC).", "BoltzTraP2, band interpolation and Boltzmann transport, 2 runs (4 atoms, 14 bands): 30 s (140 irreducible k-points) and 34 s (355 irreducible k-points) on 4 vCPUs (AMD EPYC).", "Together these used 14 vCPU-minutes."]}}